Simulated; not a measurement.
{"formula": "FeSbO2Br", "space_group": "P2_1", "property": "a calculation that gave no result", "of": {"calculation": "magnetocrystalline anisotropy", "settings": {"functional": "r2SCAN", "self-consistent": false}}, "method": {"name": "magnetocrystalline anisotropy, for the crystal as relaxed in r²SCAN+U+rVV10 (U = 2.5 eV on Fe)", "program": "dft"}, "notes": ["The remaining notes are on the crystal's structure and ground state.", "In our tests on oxides, the gap in r²SCAN with a U missed measured ones by 0.5 eV on average, and was about as often too wide as too narrow.", "r²SCAN+U+rVV10 can choose the wrong magnetic order, or give one to a crystal that really has none.", "With a U, an order of the d orbitals can distort a crystal far more than it really does."], "structure": {"cell": {"a": 6.112, "b": 3.835, "c": 7.529, "beta": 103.96}, "sites": [["Fe", "2a", 0.1582, 0, 0.4225], ["Sb", "2a", 0.1745, 0.9942, 0.8998], ["O", "2a", 0.0202, 0.4911, 0.3604], ["O", "2a", 0.0196, 0.4938, 0.8974], ["Br", "2a", 0.4622, 0.4882, 0.6834]], "relaxed_in": "r²SCAN+U+rVV10 (U = 2.5 eV on Fe)", "starting_structure": "a calculated one from the Alexandria database"}, "ground_state": {"method": "r²SCAN+U+rVV10", "program": "dft", "energy_above_hull_meV_per_atom": 50, "magnetic_order": "antiferromagnetic"}, "notes_on_the_results": {"notes": ["The anisotropy is not settled, since the spins' response to spin–orbit coupling comes out unstable. An unstable response may be the method's fault, or the calculated collinear order may be no minimum.", "The remaining notes are on the crystal's structure and ground state.", "The crystal's structure is within 0.1 Å of space group P2_1/m.", "The crystal's relaxation began in space group P2_1/m with 10 atoms in the primitive cell, and didn't keep that symmetry."]}, "run_times": {"this_calculation": ["r²SCAN single point with force-theorem magnetic anisotropy, stopped by an error, 3 runs (20 atoms, 24 k-points, spin-polarised): 2.7 to 3.6 min each on 16 vCPUs (Intel Xeon), summing to 9.5 min."]}}